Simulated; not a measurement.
{"formula": "Y(CN2)F", "space_group": "Cmcm", "property": "band gap under pressure", "method": {"name": "r²SCAN, from cells of slightly less and more volume with the shape and atoms relaxed, at 0 K", "program": "dft", "known_error": "In our tests of r²SCAN on nine mostly stiff crystals without moments, the gap's dE/d ln V was on average 1.0 eV from the measured one and its dE/dP 7 meV per GPa, though a soft crystal's error per GPa can be many times that."}, "notes": ["The remaining notes are on the crystal's structure and ground state.", "The gap in r²SCAN is typically 20 to 30% too narrow, by our tests."], "caution": "Some of these results are doubtful; see the notes after them.", "structure": {"cell": {"a": 3.49, "b": 9.076, "c": 7.433}, "sites": [["Y", "4c", 0, 0.2688, 0.25], ["C", "4a", 0, 0, 0], ["N", "8f", 0, 0.127, 0.5543], ["F", "4c", 0, 0.612, 0.25]], "relaxed_in": "r²SCAN", "starting_structure": "a calculated one from the Alexandria database"}, "values": {"gap_slope_with_pressure_meV_per_GPa": -7.6, "gap_slope_with_log_volume_eV": 0.66, "least_direct_gap_slope_with_log_volume_eV": 0.66, "hydrostatic_bulk_modulus_GPa": 85.9}, "ground_state": {"method": "r²SCAN", "program": "dft", "energy_above_hull_meV_per_atom": 17, "band_gap_eV": 3.29, "magnetic_order": "none"}, "notes_on_the_results": {"notes": ["With 2% less and more volume (steps of 0.02 in ln V), and the shape and atoms relaxed, the pressure changes by +1.80 and −1.63 GPa, which is a bulk modulus of 85.9 GPa. Each 1% of volume changes a by 0.18%, b by 0.58% and c by 0.24%.", "The r²SCAN gap changes by −15 meV when squeezed and by +12 meV when stretched, so dE/d ln V is 0.66 eV and dE/dP is −7.6 meV per GPa.", "The gap stays direct, so the least direct gap has nearly the same slope.", "A slope of under 1 eV in the volume is within the method's error, so even its sign is unsure."]}, "run_times": {"this_property": ["r²SCAN relaxation in a fixed cell, 8 runs (10 atoms, 384 k-points): from 7 s (1 step) to 10 s (4 steps) on 16 vCPUs (Intel Xeon), summing to 70 s.", "r²SCAN single point with band energies, 3 runs (10 atoms, 80 k-points, bands at 56 k-points): 6 s each on 4 vCPUs (Intel Xeon), summing to 18 s.", "Together these used 20 vCPU-minutes."]}}